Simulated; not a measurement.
{"formula": "CdSeCl", "space_group": "P2/m", "property": "Bader charges", "method": {"name": "r²SCAN+rVV10, with Bader's analysis of the density", "program": "our DFT code", "known_error": "In our tests on over 100 crystals, our DFT code's and VASP's mean charges of an element differed by 0.01 e in the median, and by about 0.3 e at most, in perchlorates, where our DFT code's match a calculation with all the electrons."}, "notes": ["A Bader charge is not an oxidation state: in a salt it's usually smaller, and in an alloy it also counts how the atoms share the space.", "Our own script averages the atoms' charges, and gives any maximum of the density on a bond between two like atoms of a non-metal or metalloid to those atoms.", "The remaining notes are on the crystal's structure and ground state.", "The gap in r²SCAN+rVV10 is typically 20 to 30% too narrow, by our tests."], "values": {"mean_charges_e": {"Cd": 0.98, "Se": -0.34, "Cl": -0.65}, "mean_basin_volumes_Å3": {"Cd": 19.8, "Se": 30.3, "Cl": 31.1}}, "structure": {"cell": {"a": 5.505, "b": 4.226, "c": 7.071, "beta": 98.45}, "sites": [["Cd", "2m", 0.1939, 0, 0.291], ["Se", "2n", 0.2112, 0.5, 0.0699], ["Cl", "2m", 0.2796, 0, 0.6519]], "relaxed_in": "r²SCAN+rVV10", "starting_structure": "a calculated one from the Alexandria database"}, "ground_state": {"method": "r²SCAN+rVV10", "program": "our DFT code", "energy_above_hull_meV_per_atom": 74, "magnetic_order": "none"}, "run_times": {"this_property": ["Our DFT code, r²SCAN+rVV10 single point with Bader charges (6 atoms, 240 k-points): 10 s on 4 vCPUs (AMD EPYC)."]}}